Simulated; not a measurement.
{"material": "amorphous In₆₃W₂₀Zn₁₇ oxide", "family": "amorphous oxide semiconductors", "design": {"base": "In", "second": "Zn", "second_percent": 17, "third": "W", "third_percent": 20, "fourth": null, "fourth_percent": 0}, "nominal_atomic_percent": {"In": 23.2, "O": 63.17, "W": 7.37, "Zn": 6.26}, "method": "One cell of this glass, which learned potentials quenched from the melt and DFT then relaxed. One cell's values scatter about the glass's. Springs kept the hot anions from pairing. So fast a quench leaves more disorder than a real glass has, and the composition may really crystallise or unmix. VASP then calculated the cells in r²SCAN+rVV10 at one k-point, without spin. A cell counts as relaxed if no force is over 0.15 eV/Å. A learned potential proposes how the ions follow a strain or a field, and directions in which it slides are pinned. That can leave one cell's modulus a fifth too high. The moduli are Voigt's averages, an upper bound. Neighbours are counted within 1.32 times the cation's usual distance to its three nearest anions, and their means are over the cations. The mean bond length averages each kind of bond's median. The formation energy is from the elements' crystals and molecules, whose runs had their own cutoff and k-meshes, with no correction. The electrons' responses are plain r²SCAN's. ε∞ is from our DFT code, by perturbation theory on a 3×3×3 mesh, with the cells as VASP had relaxed them. The ions' part of κ is VASP's, with Born charges from a finite field at one k-point. The spectrum is VASP's, of independent electrons on a 3×3×3 mesh, with the empty bands raised by HSE06's shift. Tauc's line is fitted where α is 30,000 to 200,000 per cm, and no gap is given where it ends well below the cells' lowest transitions. The index is at 633 nm, from our DFT code's ε∞, with that spectrum's dispersion.", "check_against_measurements": {"summary": "Against measurements on dense films and bulk glasses of oxides and oxynitrides, this method's mean error, and its root-mean-square error in a change, were: density 1% low and 5% (45 cases); Young's modulus 18% low and 21% (29 cases); index 1% high and 3% (34 cases); dielectric constant κ 3% low and 37% (76 cases); Tauc gap 13% low and 23% (31 cases, and 1 with no value). Over amorphous materials of all sorts, they were 1% high and 2% for 50 bond lengths, and 1% high and 13% for 53 coordination numbers. No formation energy or thermal conductivity was compared. Those cases had ε∞ from VASP's finite field at one k-point, so the index and κ with our DFT code's ε∞ haven't been compared with measurements.", "properties": {"density": {"bar": "met", "least_change_taken_as_resolved": "12%"}, "Young's modulus": {"bar": "missed, with an error in a change of 21% (23% among films), against a bar of 11% and 64% for predicting no change", "least_change_taken_as_resolved": "26%"}, "refractive index": {"bar": "missed, with an error in a change of 4.1% among films, against a bar of 3.5% and 19% for predicting no change", "least_change_taken_as_resolved": "7%"}, "dielectric constant κ": {"bar": "missed, with an error in a change of 37% (45% among films), against a bar of 15% and 90% for predicting no change", "least_change_taken_as_resolved": "57%"}, "mean bond length": {"bar": "missed, with an error in a change of 2.7% among films, against a bar of 2% and 22% for predicting no change", "least_change_taken_as_resolved": "4%"}, "mean coordination number": {"bar": "missed, with an error in a change of 13% (15% among films), against a bar of 10% and 69% for predicting no change", "least_change_taken_as_resolved": "17%"}}}, "atoms_in_the_cell": {"In": 24, "O": 66, "W": 8, "Zn": 6}, "density_g_per_cm3": 6.996, "youngs_modulus_gpa": 89.176, "mean_coordination": 5.5, "mean_bond_length_angstrom": 2.09, "formation_energy_ev_per_atom": -1.91, "static_dielectric_constant": 23.446, "refractive_index": 2.18, "tauc_gap_ev": 3.321, "bulk_modulus_gpa": 104.077, "shear_modulus_gpa": 32.853, "electronic_dielectric_constant": 4.51, "hse06_gap_between_levels_at_gamma_ev": 2.997, "failures": [], "structure_from_the_learned_potential": {"cubic_cell_side_angstrom": 11.061, "positions_angstrom": {"In": [[8.269, 7.541, 8.357], [8.096, 9.588, 10.98], [8.028, 10.554, 7.96], [2.339, 10.537, 3.531], [0.258, 7.876, 9.451], [4.44, 7.706, 4.844], [5.862, 10.645, 5.002], [3.983, 3.482, 7.412], [5.814, 6.746, 10.534], [9.829, 4.737, 5.417], [2.973, 10.348, 6.563], [0.447, 4.99, 8.469], [9.037, 5.449, 10.669], [0.665, 4.283, 1.072], [2.979, 5.422, 10.437], [9.258, 2.254, 10.443], [3.196, 2.158, 1.369], [4.522, 2.337, 4.406], [5.135, 8.719, 8.358], [7.502, 0.888, 2.194], [1.43, 10.159, 0.462], [1.013, 2.451, 5.794], [0.774, 7.8, 5.65], [6.35, 5.617, 6.505]], "O": [[4.934, 7.959, 1.021], [6.56, 10.132, 1.522], [10.564, 3.942, 10.205], [10.926, 3.744, 6.963], [4.922, 9.277, 3.462], [9.455, 9.261, 9.177], [9.822, 6.356, 8.922], [4.178, 6.075, 6.309], [3.88, 0.271, 2.192], [9.865, 0.106, 7.172], [6.794, 9.534, 9.315], [5.224, 2.154, 6.391], [1.065, 6.1, 10.162], [0.971, 0.86, 4.435], [7.103, 0.58, 6.453], [1.014, 9.629, 7.025], [6.501, 7.116, 4.949], [1.476, 1.045, 7.342], [8.21, 1.813, 8.517], [6.102, 3.924, 7.864], [0.633, 5.789, 5.002], [6.298, 5.712, 2.28], [7.098, 3.002, 1.951], [7.806, 3.854, 10.505], [2.245, 3.47, 10.968], [3.414, 6.392, 3.63], [7.608, 9.555, 4.32], [3.318, 2.012, 8.788], [6.312, 6.82, 8.337], [8.085, 3.223, 6.139], [8.449, 6.175, 6.274], [7.643, 8.785, 6.808], [4.405, 3.39, 2.632], [4.914, 1.95, 0.037], [0.468, 8.025, 3.197], [2.295, 5.664, 1.432], [6.213, 1.186, 3.774], [10.968, 1.167, 9.505], [2.515, 0.75, 10.843], [9.343, 0.862, 3.146], [2.707, 9.137, 1.825], [5.806, 1.121, 8.786], [9.115, 9.095, 1.665], [1.012, 9.822, 9.516], [1.171, 7.019, 7.609], [3.713, 0.396, 4.976], [10.276, 2.64, 1.449], [8.314, 0.623, 0.255], [10.639, 2.978, 4.305], [5.94, 4.231, 4.72], [9.885, 8.388, 5.633], [8.968, 7.298, 3.479], [4.901, 5.016, 0.115], [4.585, 10.322, 10.885], [2.672, 4.706, 8.39], [3.932, 7.289, 9.435], [2.875, 3.412, 5.522], [2.472, 8.878, 4.951], [8.544, 4.7, 3.681], [1.509, 2.805, 2.485], [0.234, 8.309, 0.589], [7.83, 7.244, 10.7], [3.762, 10.379, 8.493], [4.862, 9.22, 6.334], [0.74, 0.178, 2.095], [10.148, 5.969, 1.37]], "W": [[10.185, 7.714, 2.054], [7.036, 2.335, 7.213], [6.904, 4.335, 3.18], [0.275, 10.955, 8.116], [4.793, 9.657, 1.62], [8.191, 8.055, 5.063], [4.352, 0.759, 9.713], [10.919, 1.683, 2.946]], "Zn": [[4.15, 5.254, 2.17], [3.051, 6.583, 7.782], [2.48, 5.209, 4.867], [2.215, 7.347, 2.329], [1.557, 2.146, 9.796], [6.104, 3.438, 0.116]]}}, "structure_relaxed_by_dft": {"cubic_cell_side_angstrom": 11.044, "positions_angstrom": {"In": [[8.375, 7.563, 8.191], [8.007, 9.584, 11.037], [8.018, 10.602, 7.901], [2.33, 10.496, 3.553], [0.374, 7.854, 9.429], [4.386, 7.651, 4.877], [5.802, 10.615, 4.988], [3.94, 3.528, 7.355], [5.871, 6.737, 10.539], [9.77, 4.673, 5.436], [2.912, 10.346, 6.616], [0.457, 4.975, 8.464], [9.034, 5.49, 10.666], [0.666, 4.275, 1.048], [3.02, 5.387, 10.416], [9.252, 2.263, 10.424], [3.202, 2.152, 1.363], [4.473, 2.328, 4.405], [5.209, 8.684, 8.323], [7.468, 0.908, 2.203], [1.442, 10.156, 0.459], [0.959, 2.317, 5.886], [0.728, 7.769, 5.61], [6.375, 5.607, 6.537]], "O": [[4.935, 7.917, 1.035], [6.546, 10.107, 1.578], [10.542, 3.956, 10.176], [10.907, 3.72, 6.979], [4.878, 9.229, 3.484], [9.665, 9.397, 8.924], [9.853, 6.413, 8.948], [4.273, 6.062, 6.383], [3.861, 0.258, 2.218], [9.823, 0.201, 7.065], [6.877, 9.54, 9.291], [5.186, 2.203, 6.38], [1.106, 6.076, 10.158], [0.943, 0.805, 4.444], [7.032, 0.624, 6.417], [0.943, 9.567, 7.01], [6.488, 7.121, 4.936], [1.465, 0.921, 7.393], [8.208, 1.823, 8.511], [6.079, 3.918, 7.891], [0.51, 5.773, 4.934], [6.268, 5.733, 2.285], [7.093, 3.013, 1.932], [7.809, 3.891, 10.474], [2.237, 3.44, 10.93], [3.348, 6.329, 3.674], [7.592, 9.59, 4.27], [3.349, 2.016, 8.758], [6.42, 6.819, 8.387], [8.061, 3.269, 6.168], [8.442, 6.185, 6.3], [7.564, 8.829, 6.768], [4.413, 3.393, 2.63], [4.941, 1.922, 0.05], [0.462, 8.05, 3.192], [2.314, 5.642, 1.427], [6.178, 1.199, 3.781], [10.938, 1.116, 9.484], [2.551, 0.75, 10.817], [9.324, 0.873, 3.12], [2.7, 9.104, 1.817], [5.819, 1.142, 8.752], [9.143, 9.168, 1.686], [1.129, 9.774, 9.506], [1.183, 6.978, 7.557], [3.68, 0.388, 5.002], [10.275, 2.631, 1.432], [8.293, 0.63, 0.255], [10.631, 2.938, 4.338], [5.917, 4.249, 4.725], [9.823, 8.378, 5.66], [8.922, 7.313, 3.446], [4.933, 5.006, 0.102], [4.611, 10.3, 10.897], [2.656, 4.707, 8.383], [3.977, 7.27, 9.417], [2.787, 3.374, 5.487], [2.443, 8.842, 4.969], [8.513, 4.692, 3.692], [1.516, 2.826, 2.507], [0.224, 8.295, 0.561], [7.872, 7.321, 10.775], [3.816, 10.344, 8.511], [4.807, 9.192, 6.334], [0.765, 0.187, 2.093], [10.154, 5.967, 1.385]], "W": [[10.171, 7.736, 2.033], [6.995, 2.351, 7.229], [6.868, 4.336, 3.178], [0.13, 10.803, 8.139], [4.765, 9.626, 1.628], [8.143, 8.07, 4.994], [4.362, 0.757, 9.685], [10.914, 1.681, 2.952]], "Zn": [[4.162, 5.267, 2.17], [3.064, 6.584, 7.765], [2.255, 5.042, 4.65], [2.213, 7.317, 2.328], [1.562, 2.098, 9.726], [6.116, 3.415, 0.093]]}}, "run_times": ["r²SCAN response to a field in our DFT code, 4 runs (99 to 104 atoms): 30 to 36 s each on one H100."]}